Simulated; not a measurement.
{"formula": "Ba3Au2Sb2", "space_group": "C2/m", "property": "relaxed structure and formation energy", "method": {"name": "r²SCAN+rVV10", "program": "dft"}, "notes": ["A learned potential took the relaxation's first steps, and DFT finished it. No distortion of lower symmetry was looked for, except any that an order of spins or orbitals brings, so the crystal may be unstable against one.", "The values with spin–orbit coupling rest on a further run, with no atom moved. All the others leave it out.", "The hull is built from a list of measured and predicted phases of these elements, in the same method. Most of those were relaxed by a learned potential and then loosely by DFT, which in a few left the potential's cell as it was.", "In our tests the cohesive energies of 22 transition metals missed by 0.4 eV per atom on average, and a compound carries its elements' errors in proportion.", "The states at the Fermi level are averaged over about 0.1 eV.", "A label such as Ba1 counts that element's sites, in the structure's order.", "The formation energy is relative to bcc Ba, fcc Au and rhombohedral Sb.", "Our list of phases has no other structure of this formula, so none was compared."], "structure": {"cell": {"a": 12.142, "b": 4.943, "c": 8.414, "beta": 110.01}, "sites": [["Ba", "2a", 0, 0, 0], ["Ba", "4i", 0.1729, 0, 0.6522], ["Au", "4i", 0.3057, 0, 0.0617], ["Sb", "4i", 0.4652, 0, 0.664]], "relaxed_in": "r²SCAN+rVV10", "before_relaxation": {"source": "a calculated one from the Alexandria database", "space_group": "C2/m", "cell": {"a": 12.288, "b": 4.999, "c": 8.61, "beta": 110.12}, "sites": [["Ba", "2a", 0, 0, 0], ["Ba", "4i", 0.1733, 0, 0.653], ["Au", "4i", 0.3082, 0, 0.0617], ["Sb", "4i", 0.4658, 0, 0.6605]]}}, "values": {"formation_energy_eV_per_atom": -0.986, "energy_above_hull_meV_per_atom": 106, "cohesive_energy_eV_per_atom": 3.83, "band_gap_eV": 0.0, "states_at_fermi_level_per_eV_per_atom": 0.52, "unenhanced_sommerfeld_coefficient_mJ_per_K2_per_mol_of_atoms": 1.22, "density_g_per_cm3": 7.35, "volume_Å3_per_atom": 33.89, "magnetic_order": "none", "formation_energy_with_spin_orbit_eV_per_atom": -0.984, "band_gap_with_spin_orbit_eV": 0.0, "states_at_fermi_level_with_spin_orbit_per_eV_per_atom": 0.49, "dimensions_of_bonding": 3, "is_polar": false, "nearest_neighbours_Å": {"Au–Au": 2.84, "Au–Sb": 2.95, "Ba–Au": 3.27}, "neighbours": {"Ba1": "6 Au (2 at 3.57 and 4 at 3.58 Å), 4 Sb at 3.67 Å and 2 Ba at 4.14 Å", "Ba2": "3 Au (1 at 3.27 and 2 at 3.40 Å), 5 Sb (1 at 3.52, 2 at 3.56 and 2 at 3.60 Å) and 2 Ba at 4.10 and 4.14 Å", "Au": "2 Au at 2.84 Å, 1 Sb at 2.95 Å and 6 Ba at 3.27 to 3.58 Å", "Sb": "1 Au at 2.95 Å, 1 Sb at 3.15 Å and 7 Ba at 3.52 to 3.67 Å"}, "lowest_mixture_of_other_formulas": [{"formula": "Ba5AuSb3", "space_group": "P6_3/mcm", "share_of_atoms": 0.429, "formation_energy_eV_per_atom": -1.232, "structure_is_from": "our own calculations"}, {"formula": "BaAuSb", "space_group": "P6_3/mmc", "share_of_atoms": 0.429, "formation_energy_eV_per_atom": -1.061, "structure_is_from": "the Materials Project"}, {"formula": "BaAu2", "space_group": "P6/mmm", "share_of_atoms": 0.143, "formation_energy_eV_per_atom": -0.771, "structure_is_from": "the Materials Project"}], "energy_above_that_mixture_meV_per_atom": 106}, "notes_on_the_results": {"notes": ["No lower state came from starting with parallel or opposed spins."], "on_the_method": {"known_error": "On compounds with a large volume per atom in our tests, it missed measured formation enthalpies by 0.06 eV per atom and volumes by 1.7% on average. Its competing phases and elements may have used any of our builds. Put on one zero, their energies agreed within 0.13 meV per atom in nine of ten, but about one magnetic run in fifty ended in another state."}}, "run_times": {"relaxation_and_ground_state": ["The learned potential PET-MAD, first guess at the structure, which DFT may not use (7 atoms): 15 s on 4 vCPUs (AMD EPYC).", "r²SCAN+rVV10 single point, 3 runs (7 atoms): from 10 s (192 k-points, light settings) to 17 s (160 k-points, light settings) on 4 vCPUs (AMD EPYC), summing to 41 s.", "r²SCAN+rVV10 single point, 8 runs: from 11 s (7 atoms, 160 k-points, spin-polarised, light settings) to 55 s (14 atoms, 96 k-points, spin-polarised, light settings) on 16 vCPUs, summing to 2.8 min.", "r²SCAN+rVV10 relaxation (7 atoms, 192 k-points, 6 steps): 15 s on 16 vCPUs (AMD EPYC).", "r²SCAN+rVV10 single point with band energies (7 atoms, 192 k-points, bands at 282 k-points): 22 s on 16 vCPUs (AMD EPYC).", "r²SCAN+rVV10 single point with density of states (7 atoms, 100 k-points, 800-point k-mesh for the density of states): 16 s on 16 vCPUs (AMD EPYC).", "r²SCAN+rVV10+SOC single point with density of states (7 atoms, 100 k-points, 800-point k-mesh for the density of states): 38 s on 16 vCPUs (AMD EPYC).", "Together these used 72 vCPU-minutes."]}}